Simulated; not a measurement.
{"formula": "Sr6Te3SeS2", "space_group": "C2/m", "property": "Seebeck coefficient against doping and temperature", "of": {"carriers": "holes"}, "method": {"name": "Boltzmann equation at a constant relaxation time, on r²SCAN's bands with spin–orbit coupling and without rVV10", "program": "The DFT code and BoltzTraP2 26.3.1", "known_error": "In our only tests with gaps over 1 eV in r²SCAN, on three oxides and TiCoSb, whose gaps reach 2.2 eV, it fell short of all 14 measured coefficients, typically by a third."}, "notes": ["BoltzTraP2 interpolated the bands from 447 k-points that symmetry leaves distinct, and misses further points near the edges by about 3 meV.", "Each mass is that of one parabolic band with as many holes and the same conductivity or Seebeck coefficient.", "The values without an axis are for grains of all orientations side by side. In so low a symmetry the axes are the conductivity's principal ones, which are found anew at each doping and temperature.", "While one sign of carrier conducts, the coefficient depends on how the relaxation time changes with energy, and not on its length. The second set of values has scattering in proportion to the density of states, which in doped crystals missed measurements by more, nearly always falling short, and sometimes had the wrong sign.", "Doping only moves the Fermi level in the static crystal's bands, which is crude at 10²¹ per cm³. Phonon drag and polarons are left out, and whether the crystal can be so doped or so heated isn't calculated.", "The remaining notes are on the crystal's structure and ground state.", "The gap in r²SCAN+rVV10 is typically 20 to 30% too narrow, by our tests.", "With spin–orbit coupling a gap in r²SCAN+rVV10 is usually too narrow, so it needn't be nearer the real one than the gap without."], "caution": "Some of these results are doubtful; see the notes after them.", "structure": {"cell": {"a": 7.793, "b": 13.497, "c": 7.841, "beta": 109.35}, "sites": [["Sr", "4i", 0.2371, 0, 0.7283], ["Sr", "8j", 0.246, 0.3304, 0.7295], ["Te", "2a", 0, 0, 0], ["Te", "4g", 0, 0.3351, 0], ["Se", "2d", 0, 0.5, 0.5], ["S", "4h", 0, 0.1668, 0.5]], "relaxed_in": "r²SCAN+rVV10", "starting_structure": "a calculated one from the Alexandria database"}, "values": {"net_doping_per_cm3": [1e+18, 1e+19, 1e+20, 1e+21], "seebeck_coefficient_microvolt_per_K": {"300 K": [410, 220, 82, 36], "600 K": [520, 325, 157, 68], "900 K": [597, 400, 219, 96]}, "seebeck_coefficient_with_scattering_by_density_of_states_microvolt_per_K": {"300 K": [344, 158, 29, 10], "600 K": [440, 246, 77, 12], "900 K": [504, 307, 125, 20]}, "seebeck_coefficient_by_axis_microvolt_per_K": {"best conducting": {"300 K": [409, 220, 81, 38], "600 K": [520, 326, 159, 71], "900 K": [599, 403, 222, 100]}, "second": {"300 K": [409, 220, 81, 37], "600 K": [521, 326, 159, 71], "900 K": [599, 403, 223, 99]}, "third": {"300 K": [413, 224, 83, 23], "600 K": [518, 323, 149, 46], "900 K": [583, 386, 201, 69]}}, "conductivity_over_relaxation_time_1e18_per_ohm_m_s": {"300 K": [0.051, 0.5, 3.9, 21], "600 K": [0.04, 0.39, 3.4, 21], "900 K": [0.032, 0.32, 2.9, 19]}, "conductivity_over_relaxation_time_by_axis_1e18_per_ohm_m_s": {"best conducting": {"300 K": [0.066, 0.63, 4.9, 28], "600 K": [0.051, 0.5, 4.3, 27], "900 K": [0.041, 0.41, 3.7, 26]}, "second": {"300 K": [0.065, 0.63, 4.9, 28], "600 K": [0.051, 0.5, 4.3, 27], "900 K": [0.041, 0.41, 3.7, 26]}, "third": {"300 K": [0.024, 0.23, 1.9, 7.7], "600 K": [0.019, 0.18, 1.6, 7.4], "900 K": [0.014, 0.14, 1.3, 6.8]}}, "undoped_seebeck_coefficient_microvolt_per_K": {"900 K": -440}, "undoped_seebeck_coefficient_with_scattering_by_density_of_states_microvolt_per_K": {"900 K": -147}, "undoped_seebeck_coefficient_by_axis_microvolt_per_K": {"best conducting": {"900 K": -317}, "second": {"900 K": -298}, "third": {"900 K": -797}}, "undoped_conductivity_over_relaxation_time_1e18_per_ohm_m_s": {"900 K": 7.1e-05}, "undoped_conductivity_over_relaxation_time_by_axis_1e18_per_ohm_m_s": {"best conducting": {"900 K": 7.9e-05}, "second": {"900 K": 7.7e-05}, "third": {"900 K": 5.8e-05}}, "undoped_carriers_of_each_sign_per_cm3": {"900 K": 720000000000000.0}, "fermi_level_below_the_valence_band_top_eV": {"300 K": [-0.06, 0.01, 0.12, 0.36], "600 K": [-0.18, -0.06, 0.09, 0.35], "900 K": [-0.34, -0.16, 0.04, 0.33]}, "conductivity_mass_in_electron_masses": {"300 K": [0.55, 0.57, 0.73, 1.3], "600 K": [0.7, 0.71, 0.83, 1.4], "900 K": [0.88, 0.89, 0.97, 1.4]}, "seebeck_mass_in_electron_masses": {"300 K": [0.52, 0.53, 0.61, 1.2], "600 K": [0.61, 0.62, 0.7, 1.2], "900 K": [0.74, 0.75, 0.81, 1.1]}, "highest_power_factor_over_relaxation_time_1e10_W_per_m_K2_s": {"300 K": 2.9, "600 K": 9.8, "900 K": 18}, "doping_at_that_power_factor_per_cm3": {"300 K": 7e+20, "600 K": 7e+20, "900 K": 7e+20}, "seebeck_coefficient_at_that_power_factor_microvolt_per_K": {"300 K": 42, "600 K": 80, "900 K": 114}, "with_a_coefficient_of_at_least_100_microvolt_per_K": {"highest_power_factor_over_relaxation_time_1e10_W_per_m_K2_s": {"300 K": 2.8, "600 K": 9.3}, "doping_at_that_power_factor_per_cm3": {"300 K": 3e+19, "600 K": 3e+20}, "seebeck_coefficient_at_that_power_factor_microvolt_per_K": {"300 K": 138, "600 K": 101}}, "gap_of_these_bands_eV": 1.84}, "ground_state": {"method": "r²SCAN+rVV10", "program": "dft", "energy_above_hull_meV_per_atom": 35, "magnetic_order": "none"}, "notes_on_the_results": {"notes": ["The bands have a gap of 1.84 eV, against a gap of 2.08 eV without spin–orbit coupling.", "Within 0.3 eV of their top, the valence bands have maxima at Γ (one valley) and at Γ (one valley, 0.27 eV lower).", "The undoped values hang on the gap, and the coefficient above all on the assumption that electrons and holes have the same relaxation time. At 900 K they hold only for a perfect crystal, since a real one's defects can outnumber so few carriers. At 900 K the coefficient can be tens of μV/K off, since the sums count no state over 18 kT from the Fermi level. At 300 and 600 K the gap is too wide for the sums to give them.", "The highest power factor is sought among the dopings of 10¹⁷ to 10²¹ per cm³ that give the coefficient the carriers' own sign, and leave the Fermi level within 0.5 eV of the gap. At 300 and 600 K its coefficient is under 100 μV/K in size, so the carriers' own conduction of heat would leave a poor thermoelectric."]}, "run_times": {"this_property": ["r²SCAN single point, 2 runs (12 atoms): 10 s (3×3×3 k-mesh) and 18 s (96 k-points) on 4 vCPUs (AMD EPYC).", "r²SCAN single point with band energies, 3 runs (12 atoms, 3×3×3 k-mesh): from 11 s (bands at 53 k-points) to 17 s (bands at 80 k-points) on 16 vCPUs (AMD EPYC), summing to 44 s.", "r²SCAN single point with band energies (12 atoms, 3×3×3 k-mesh, bands at 15 k-points): 12 s on 4 vCPUs (AMD EPYC).", "r²SCAN+SOC single point with band energies, 3 runs (12 atoms, 3×3×3 k-mesh): from 16 s (bands at 32 k-points) to 90 s (bands at 260 k-points) on 16 vCPUs (AMD EPYC), summing to 2.9 min.", "BoltzTraP2, band interpolation and Boltzmann transport (12 atoms, 8 bands, 447 irreducible k-points): 4 s on 4 vCPUs (AMD EPYC).", "BoltzTraP2, band interpolation and search for valleys (12 atoms, 8 bands, 447 irreducible k-points): 3 s on 4 vCPUs (AMD EPYC).", "Together these used 60 vCPU-minutes."]}}